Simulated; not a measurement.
{"formula": "Ti2CAs", "space_group": "P6_3/mmc", "property": "orbital make-up of the electronic states", "method": {"name": "r²SCAN, with Löwdin's projections of the states", "program": "our DFT code", "known_error": "In our tests on 61 crystals, our DFT code and VASP agreed within 0.05 eV on a centre and 1 point on a share nine times in ten, but another choice of orbitals often changes a share by 10 to 60% of itself, and typically moves a centre by 0.1 eV, or by 0.3 for an early metal's d and 0.7 for a metal's p."}, "notes": ["Our DFT code projects the states on free atoms' orbitals, made orthogonal by Löwdin's method, and our own script averages over energy, so counts and shares are approximate.", "A shell's centre is the mean energy of the middle 80% of its filled states, over all its element's atoms, and its marks are the means around their 10% and 90% points. Its count includes its share of the bonds, so a formally empty shell has one too.", "Energies are from the Fermi level, and states are counted down to −17 eV. A shell may have gaps between its marks, so its centre is a mean and needn't be a level. Weight in a distant band can pull a mark far out, and the centre too.", "Densities of states are of both spins, and are converged to about 5%, except beside narrow peaks and in dips. Those at the Fermi level are averaged over about 0.1 eV, so beside a steep edge they take in its tail.", "The rest of the states lies in shells that aren't named, such as most elements' outer s, or in no orbital, as between the atoms. Most metals' empty p shells aren't projected on, so their neighbours' counts and shares take in part of that weight."], "structure": {"cell": {"a": 3.204, "c": 11.931}, "sites": [["Ti", "4f", "1/3", "2/3", 0.5951], ["C", "2a", 0, 0, 0], ["As", "2c", "1/3", "2/3", 0.25]], "relaxed_in": "r²SCAN", "starting_structure": "a calculated one, made by putting other elements into a structure from the Materials Project or the Crystallography Open Database and relaxing it with the learned potential PET-OMat"}, "values": {"filled_shells": {"Ti 3d": {"electrons_per_atom": 2.8, "centre_eV": -2.62, "lower_mark_eV": null, "upper_mark_eV": -0.3}, "C 2p": {"electrons_per_atom": 3.4, "centre_eV": -3.39, "lower_mark_eV": -5.0, "upper_mark_eV": -2.4}, "As 4s": {"electrons_per_atom": 1.6, "centre_eV": -11.3, "lower_mark_eV": -12.9, "upper_mark_eV": -8.3}, "As 4p": {"electrons_per_atom": 3.7, "centre_eV": -3.45, "lower_mark_eV": -5.8, "upper_mark_eV": -1.0}}, "states_at_the_fermi_level_per_eV_per_atom": 0.64, "mean_states_per_eV_per_atom_in_ranges_from_the_fermi_level": {"−1.5 to 0 eV": 0.4, "−0.3 to 0 eV": 0.66, "0 to 0.3 eV": 0.54, "0 to 1.5 eV": 0.43}, "shares_at_the_fermi_level_percent": {"Ti 3d": 68, "As 4p": 23, "C 2p": 6, "As 4s": 1, "the rest": 3}, "states_at_the_fermi_level_per_eV_per_atom_of_its_element": {"Ti 3d": 0.87, "C 2p": 0.15, "As 4s": 0.013, "As 4p": 0.58}}, "ground_state": {"method": "r²SCAN", "program": "our DFT code", "energy_above_hull_meV_per_atom": 14, "magnetic_order": "none"}, "notes_on_the_results": {"notes": ["Part of Ti 3d lies far down, among the s bands, which pull its lower mark down to −7.3 eV, so that isn't given as a value.", "Within 1.5 eV of the Fermi level the density of states, per eV and atom and averaged over about 0.1 eV, is highest (0.68) at −0.15 eV. It stays above half of that from −0.72 to +0.38 eV. Within 1.5 eV of the Fermi level it is lowest (0.24) at −1.00 eV."]}, "run_times": {"this_property": ["Our DFT code, r²SCAN single point with density of states (8 atoms, 507 k-points, 3,456-point k-mesh for the density of states): 32 s on 4 vCPUs (AMD EPYC)."]}}